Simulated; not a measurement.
{"formula": "CaZnGe2O6", "space_group": "C2/c", "property": "point defect", "of": {"defect": "N on O's site", "site": ["O", "8f", 0.1413, 0.0294, 0.0153]}, "method": {"name": "r²SCAN supercell at one k-point, searched from several starting structures in PBEsol, relaxed in VASP, given its energies by single points in our DFT code, corrected for its size, and set against HSE06's band edges", "program": "VASP 6.6.1 for the supercells' structures, with our DFT code for their energies, our DFT code for the band edges and the permittivity, and pydefect 0.10.1 for the correction", "known_error": "Twenty-four acceptors' levels were 0.26 eV from measured ones on average, and mostly too deep; formation energies were 0.5 eV off for Schottky and Frenkel pairs, nearly all in halides, and a like calculation of neutral oxygen vacancies was 0.8 eV off. All those tests but the oxygen vacancies' had VASP's energies for the supercells, and not our DFT code's. The cells weren't relaxed again in our DFT code, which would usually change the energies only slightly. A capture's relaxation and emission peak are more sensitive to that."}, "notes": ["N₂ and O₂ are taken as no richer than at 1000 K and 1 bar, and all else is at 0 K.", "The remaining notes are on the crystal's structure and ground state.", "The gap in r²SCAN is typically 20 to 30% too narrow, by our tests."], "caution": "Some of these results are doubtful; see the notes after them.", "values": {"host_band_gap_eV": 4.5, "stable_charges": null, "transition_levels": [{"charges": "+3/+2", "above_valence_band_eV": null, "below_conduction_band_eV": null}, {"charges": "+2/+1", "above_valence_band_eV": null, "below_conduction_band_eV": null}, {"charges": "+1/0", "above_valence_band_eV": null, "below_conduction_band_eV": null}, {"charges": "0/-1", "above_valence_band_eV": 1.77, "below_conduction_band_eV": 2.73}], "formation_energy_with_fermi_level_at_valence_band_top_eV": {"+3": null, "+2": null, "+1": null, "0": 2.94, "-1": 4.71}, "formation_energy_with_fermi_level_in_mid_gap_eV": 2.46, "growth_for_these_energies": {"favours_the_defect": "most", "chemical_potentials_from_elements_at_0_K_eV": {"N": -1.03, "O": -2.8}, "in_equilibrium_with": ["the phases into which the crystal would decompose, in its place", "elemental Ge", "N₂ gas at 1000 K and 1 bar", "solid CaGe₂O₅ from the Materials Project", "solid CaGeO₃ from the Materials Project"]}, "unpaired_electrons": {"+3": null, "+2": null, "+1": 0, "0": 1, "-1": 0}, "capture_of_a_carrier": {"charge_before": 0, "captures": "electron", "zero_phonon_line_eV": 2.73, "relaxation_energy_eV": 1.37, "mean_phonon_energy_meV": 54, "huang_rhys_factor": 25.2, "classical_barrier_to_nonradiative_capture_eV": 0.34, "emission_peak_if_radiative_eV": 1.36, "emission_width_at_300_K_eV": 0.72}}, "structure": {"cell": {"a": 10.173, "b": 8.958, "c": 5.434, "beta": 105.26}, "sites": [["Ca", "4e", 0, 0.1956, 0.25], ["Zn", "4e", 0, 0.5916, 0.25], ["Ge", "8f", 0.2157, 0.0986, 0.7732], ["O", "8f", 0.1085, 0.4076, 0.1343], ["O", "8f", 0.1372, 0.2631, 0.6564], ["O", "8f", 0.1413, 0.0294, 0.0153]], "relaxed_in": "r²SCAN", "starting_structure": "a measured one from the Crystallography Open Database"}, "ground_state": {"method": "r²SCAN", "program": "our DFT code", "energy_above_hull_meV_per_atom": 10, "magnetic_order": "none"}, "notes_on_the_results": {"notes": ["Charges from +3 to −1 were calculated, in a supercell of 80 atoms whose images lie 10.2 Å apart. There, at one mean-value k-point, away from Γ, VASP relaxed 18 defect structures with PBEsol, and then, with r²SCAN, the best at each charge that the defect held. A relaxation stops, often at its first step in the second functional, once it is predicted to gain under 4 meV more in the first or 8 meV in the second, and that gain is counted. One that runs out of steps may have up to 50 meV left. The size correction (after Kumagai and Oba) uses a static permittivity of 9.9 to 10.4 by axis. Of three sites it is on the one that is lowest at a charge of −1, by 0.64 and 0.94 eV in PBEsol. Its other charges were started only there, and on another site its levels may differ.", "Aligned by the mean electrostatic potential, HSE06's valence-band top lies 0.88 eV below r²SCAN's, and its conduction-band bottom 0.34 eV above r²SCAN's, whose gap is 3.28 eV with the supercell's settings. Unless it is said below, a deep level stays put while those edges move, so its depth changes by that edge's shift.", "The formation energies and levels are from single points in our DFT code with r²SCAN, at the same k-point, on the structures that VASP relaxed: the perfect cell's and the defect's at charges of +3, +2, +1, 0 and −1. The elements' energies are our DFT code's too, as the chemical potentials are. The structures, the spins, the orbitals that decide which states count and the relaxation that follows a capture are VASP's. So are r²SCAN's own gap and band edges above, and the energy by which the perfect crystal traps a carrier, which therefore compares only roughly with the energies here.", "At a charge of −1, it has 2 Ge at 1.79 Å and 2 Ca at 2.45 to 2.56 Å, where O had 2 Ge at 1.80 Å and 2 Ca at 2.62 to 2.67 Å. At a charge of 0, with one unpaired electron and 71% of the atoms' spin on one N, it has 2 Ge at 1.86 Å and 1 Ca at 2.48 Å, where O had 2 Ge at 1.80 Å and 2 Ca at 2.62 to 2.67 Å (of which 1 Ca is now 3.03 Å away), and lies 0.3 Å off the site. At a charge of +2, with one unpaired electron and 91% of the atoms' spin on one O and one N, it has 1 O at 1.31 Å, 2 Ge at 1.86 to 1.93 Å and 1 Ca at 2.80 Å, where O had 2 Ge at 1.80 Å and 2 Ca at 2.62 to 2.67 Å (of which 1 Ca is now 3.20 Å away), and lies 0.5 Å off the site, and one O atom has moved 1.1 Å towards the defect's site. At a charge of +3, it has 1 O at 1.24 Å, 2 Ge at 1.90 to 1.98 Å and 1 Ca at 2.81 Å, where O had 2 Ge at 1.80 Å and 2 Ca at 2.62 to 2.67 Å (of which 1 Ca is now 3.54 Å away), and lies 0.8 Å off the site, and one O atom has moved 1.4 Å towards the defect's site.", "These energies put the crystal 10 meV per atom above its competing phases of other formulas, which is within the functional's error, so it is taken as level with them, which narrows the chemical potentials' range or fixes them.", "At a charge of 0 the defect can capture an electron from the conduction-band bottom, which frees 2.73 eV. The atoms then move, by 3.0 amu^½ Å in mass-weighted distance, and give 1.37 eV to phonons, so the emission peaks at 1.36 eV. Of that relaxation, 0.38 eV is the correction for the cell's size, mostly for the ions' polarisation beyond it. The motion and its forces are only those within the cell. By the forces that set off that motion, the phonons' mean energy is 54 meV, and so the Huang–Rhys factor is 25. That makes the band 0.64 eV wide at half its height in the cold, and 0.72 eV at 300 K. The two states' parabolas cross 0.34 eV up, which is the classical barrier to capture without light. Any error in HSE06's gap passes into these energies. Stiff modes rule the phonons' mean energy, so the Huang–Rhys factor is a lower bound. In our tests in GaN, this method's emission peaks were 0.15 to 0.9 eV too low.", "The closed shell at a charge of +1 came out unstable beside a stable open one, from whose structure it wasn't started. So a lower form or spin of it may have been missed, and its energy and levels aren't settled.", "These numbers aren't settled, and are only for information. With the Fermi level at the valence-band top, the formation energy came out at 3.49 eV at a charge of +1.", "The size correction reaches 1.5 eV, so the energy at a charge of +3 is less sure. By this method, the last hole at a charge of +3 is bound hardly more deeply, if at all, than one that traps itself in the perfect crystal, which gains 0.47 eV with its self-interaction avoided. So it may belong or pass to the host, and that charge may not be stable. Its structure at a charge of +1 isn't described here, and may differ by bonds that are broken or made. Only the nearest neighbours are listed, so longer bonds may be left out. HSE06 often makes so wide a gap too narrow, by a few tenths of an eV or, in the widest, by over 2 eV, so levels may lie further from one edge or both than is given, and one just inside the true gap may be missed. The edges' error also passes into the formation energies of charged states, and of those with a shallow or localised carrier.", "With two or more holes, this defect may have a lower structure than the search found, since the atoms around it can then bond or move in more ways than were tried. So the values that this is likeliest to change aren't given, and the others are for the structures that were found."]}, "run_times": {"this_property": ["Our DFT code, r²SCAN single point, 7 runs: from 20 s (20 atoms, 45 k-points) to 1.8 min (80 atoms, 1 k-point, spin-polarised, charged cell) on 4 vCPUs (Intel Xeon), summing to 6.8 min.", "Our DFT code, HSE06 single point with band energies (20 atoms, 30 k-points, bands at 1 k-point): 74 s on 16 vCPUs (Intel Xeon).", "Our DFT code, r²SCAN single point with band energies (20 atoms, 90 k-points, bands at 4 k-points): 11 s on 4 vCPUs (AMD EPYC).", "Our DFT code, r²SCAN DFPT Γ-point phonons, permittivity and Born charges with their ground state (20 atoms, 45 k-points, further k-points of its own for the field's response): 44 s on 16 vCPUs (AMD EPYC).", "pydefect, finite-size charge corrections, 21 runs: 2 to 3 s each on 4 vCPUs, summing to 50 s.", "Its runs, timed or not, include those on the perfect crystal, and any on an element, but not those behind its hull of competing phases."]}}